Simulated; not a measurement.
{"formula": "Ta2FeNiSn2", "space_group": "I-42d", "property": "Bader charges", "method": {"name": "r²SCAN, with Bader's analysis of the density", "program": "our DFT code", "known_error": "In our tests on over 100 crystals, our DFT code's and VASP's mean charges of an element differed by 0.01 e in the median, and by about 0.3 e at most, in perchlorates, where our DFT code's match a calculation with all the electrons."}, "notes": ["A Bader charge is not an oxidation state: in a salt it's usually smaller, and in an alloy it also counts how the atoms share the space.", "Our own script averages the atoms' charges, and gives any maximum of the density on a bond between two like atoms of a non-metal or metalloid to those atoms.", "The values leave out spin–orbit coupling.", "The remaining notes are on the crystal's structure and ground state.", "In an intermetallic compound, boride, carbide or silicide of a transition metal, the gap in r²SCAN can be too wide as well as too narrow."], "values": {"mean_charges_e": {"Ta": 1.14, "Fe": -0.96, "Ni": -1.12, "Sn": -0.1}, "mean_basin_volumes_Å3": {"Ta": 16.2, "Fe": 15.2, "Ni": 15.7, "Sn": 20.8}}, "structure": {"cell": {"a": 5.945, "c": 11.874}, "sites": [["Ta", "8d", 0.2392, 0.25, 0.125], ["Fe", "4a", 0, 0, 0], ["Ni", "4b", 0, 0, 0.5], ["Sn", "8d", 0.7466, 0.25, 0.125]], "relaxed_in": "r²SCAN", "starting_structure": "a calculated one from the Open Quantum Materials Database"}, "ground_state": {"method": "r²SCAN", "program": "our DFT code", "energy_above_hull_meV_per_atom": 0, "magnetic_order": "none"}, "run_times": {"this_property": ["Our DFT code, r²SCAN single point with Bader charges (12 atoms, 200 k-points): 65 s on 4 vCPUs (AMD EPYC)."]}}